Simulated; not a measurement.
{"material": "Nb₃Au₂ on SiGe(110)", "family": "metallic compounds on silicon and germanium", "design": {"semiconductor": "SiGe", "face": "(110)", "contact": "Nb3Au2"}, "name": "Nb₃Au₂ on SiGe(110)", "semiconductor": "SiGe", "semiconductor_face": "(110)", "contact": "Nb3Au2", "contact_structure": "relaxed from COD 1510447", "contact_space_group": "I4/mmm", "spin": "none, so any magnetic order is left out", "terminating_element": null, "segregated_element": null, "method": "Periodic cells of alternating semiconductor and contact, each with two interfaces and its own orientation of the contact, which takes the strain. The learned potential PET-MAD chose each cell's endings and arrangement. Our DFT code then relaxed all but the semiconductor's middle in r²SCAN (PAW, 480 eV). A barrier joins r²SCAN's Fermi level to the bulk's HSE06 band edges through the electrostatic potential in that middle, with spin–orbit coupling in the valence edge. It and the interface energy are means of the cell's two interfaces. The interface energy is against the bulk semiconductor and the strained contact, whose strain energy is the learned potential's, at the chemical potentials given, and against the pure element for any added atoms. A relaxation has settled once its forces are under 0.12 eV/Å and the next step promises under 0.03 eV, or once they are under 0.35 eV/Å and two steps have gained under 0.03 eV.", "check_against_measurements": {"summary": "This method failed its comparison with measurements on such contacts. Against published barriers of 12 compound contacts on Si and Ge, half of them sputtered nitrides and most with one reading, it was 0.30 eV off (root mean square). The difference between two contacts was 0.36 eV off, which is worse than the 0.26 eV of predicting none, and had the right sign in only 7 of 18 pairs that differ by 0.2 eV or more. Three of the nitrides, including the worst miss, had an amorphous layer at the interface, which the calculation lacks, but it fails without them too. SiGe and interface energies are unchecked. So these values are this method's, and aren't known to be a real contact's.", "properties": {}}, "notes": ["every interface is clean and at 0 K; the search lets the outer 3 to 4 Å of each crystal mix, which for a reactive metal can take up most or all of the contact, as that may be only 11 Å thick", "the search is short and can miss the lowest arrangement, and the barriers have no image lowering or band bending", "the k-mesh is shifted to leave out the zone's centre, so states at a band's very edge aren't sampled; a negative barrier means that the Fermi level lies in the band, and its size is rough", "VASP supplied the band edges' small steps from the k-mesh to the true extrema, and the spin–orbit shift", "SiGe is an ordered crystal, which stands for the alloy with equal parts"], "caution": "Some of these results are doubtful; see the notes after them.", "electron_barrier_eV": 0.63, "hole_barrier_eV": 0.41, "hse06_band_gap_eV": 1.03, "interface_energy_J_per_m2": 0.48, "values_are": "means over the cells", "cells_without_a_result": 0, "barrier_standard_error_eV": 0.14, "barrier_standard_error_is": "from the 0.14 eV by which such a contact's cells usually scatter", "chemical_potentials_against_the_elements_eV": {"Si": 0.01, "Ge": 0.01, "Nb": -0.16, "Au": -0.24}, "cells": [{"contact_face": "(001)", "contact_strains_percent": [-0.2, -5.9], "area_angstrom2": 65.2, "formula": "Au12Ge38Nb38Si40", "electron_barrier_eV": 0.63, "hole_barrier_eV": 0.41, "interface_energy_J_per_m2": 0.48, "depth_of_the_deepest_atom_whose_bonding_differs_from_the_bulks_angstrom": 3.8, "k_mesh": [4, 4, 1], "largest_force_eV_per_angstrom": 0.063, "relaxation_settled": true, "thickest_mixed_layer_angstrom": 2.4, "contact_atoms": 50, "contact_atoms_over_3.6_angstrom_from_the_semiconductors": 24, "structure_from_the_learned_potential": {"lattice_angstrom": [[3.921, 5.545, 0.0], [-7.841, 5.545, 0.0], [-0.259, 2.644, 37.687]], "species": ["Nb", "Nb", "Nb", "Nb", "Nb", "Nb", "Nb", "Nb", "Nb", "Nb", "Nb", "Nb", "Nb", "Nb", "Nb", "Nb", "Nb", "Nb", "Si", "Si", "Si", "Si", "Ge", "Ge", "Ge", "Nb", "Ge", "Nb", "Ge", "Si", "Si", "Ge", "Si", "Si", "Ge", "Ge", "Ge", "Si", "Si", "Si", "Si", "Ge", "Ge", "Ge", "Si", "Si", "Si", "Ge", "Ge", "Ge", "Si", "Si", "Si", "Ge", "Ge", "Ge", "Si", "Si", "Si", "Ge", "Ge", "Ge", "Si", "Si", "Si", "Ge", "Ge", "Ge", "Si", "Si", "Si", "Ge", "Ge", "Ge", "Si", "Si", "Si", "Ge", "Ge", "Ge", "Ge", "Ge", "Si", "Si", "Si", "Ge", "Si", "Ge", "Si", "Ge", "Ge", "Si", "Ge", "Si", "Ge", "Si", "Si", "Si", "Nb", "Nb", "Nb", "Nb", "Nb", "Nb", "Nb", "Nb", "Nb", "Nb", "Nb", "Nb", "Nb", "Nb", "Nb", "Nb", "Nb", "Nb", "Au", "Au", "Au", "Au", "Au", "Au", "Au", "Au", "Au", "Au", "Au", "Au"], "cartesian_positions_angstrom": [[2.294, 5.62, -16.708], [0.342, 2.842, -16.676], [-0.337, 7.48, -16.524], [-2.904, 9.287, -16.5], [-4.855, 6.534, -16.484], [-2.291, 4.71, -16.502], [-7.142, 6.072, -15.073], [-0.027, 5.176, -15.051], [-1.973, 2.411, -15.052], [-5.195, 8.824, -15.027], [-4.556, 4.245, -14.88], [-2.59, 7.008, -14.839], [2.234, 5.607, -13.648], [0.359, 2.871, -13.528], [-2.991, 9.308, -13.177], [-2.247, 4.613, -13.164], [-0.246, 7.494, -13.176], [-4.912, 6.621, -13.067], [-7.414, 6.148, -12.404], [-1.657, 2.158, -12.2], [-4.674, 4.304, -12.178], [-2.551, 6.968, -12.085], [2.46, 3.549, -12.027], [0.141, 5.046, -12.034], [-3.085, 3.387, -10.621], [1.062, 1.996, -10.415], [-2.957, 10.508, -10.274], [-3.877, 8.112, -10.074], [-1.172, 7.341, -10.014], [-4.583, 5.69, -9.964], [0.422, 5.547, -9.705], [-1.494, 1.424, -9.6], [-5.889, 8.129, -7.99], [-1.999, 8.273, -7.839], [-4.06, 4.282, -7.877], [-3.998, 9.665, -7.844], [0.087, 4.147, -7.804], [-1.997, 2.934, -7.798], [-3.937, 5.552, -5.865], [-7.849, 5.557, -5.914], [0.048, 5.56, -5.869], [-1.948, 6.893, -5.878], [-5.874, 6.929, -5.899], [1.97, 6.989, -5.89], [-1.96, 8.317, -3.921], [-5.881, 8.317, -3.921], [-1.96, 2.772, -3.921], [-3.921, 4.158, -3.921], [-3.921, 9.703, -3.921], [0.0, 4.158, -3.921], [-3.921, 5.545, -1.96], [0.0, 0.0, -1.96], [0.0, 5.545, -1.96], [-1.96, 6.931, -1.96], [-5.881, 6.931, -1.96], [1.96, 6.931, -1.96], [-1.96, 8.317, 0.0], [-5.881, 8.317, 0.0], [-1.96, 2.772, 0.0], [-3.921, 4.158, 0.0], [-3.921, 9.703, 0.0], [0.0, 4.158, 0.0], [-3.921, 5.545, 1.96], [-7.841, 5.545, 1.96], [0.0, 5.545, 1.96], [-1.96, 6.931, 1.96], [-5.881, 6.931, 1.96], [1.96, 6.931, 1.96], [-1.96, 8.317, 3.921], [1.96, 2.772, 3.921], [-1.96, 2.772, 3.921], [-3.921, 4.158, 3.921], [-3.921, 9.703, 3.921], [0.0, 4.158, 3.921], [-3.938, 5.522, 5.878], [-7.843, 5.542, 5.931], [0.001, 5.559, 5.87], [-1.992, 6.914, 5.86], [-5.878, 6.94, 5.926], [1.974, 6.928, 5.871], [-3.945, 4.035, 7.764], [0.03, 4.174, 7.826], [-2.051, 8.328, 7.789], [-1.895, 2.771, 7.82], [-5.866, 8.343, 7.916], [-3.937, 9.775, 7.969], [-0.027, 5.736, 9.614], [-2.1, 6.842, 9.619], [-4.025, 5.422, 9.672], [-1.94, 1.473, 9.83], [-5.721, 7.079, 9.961], [-4.234, 10.718, 10.29], [-4.416, 4.442, 11.796], [-5.272, 9.144, 11.837], [0.04, 5.402, 11.944], [-7.103, 6.548, 11.918], [-2.44, 7.348, 11.958], [-1.901, 2.746, 11.993], [-2.895, 9.681, 12.887], [-4.787, 6.893, 12.934], [2.373, 5.953, 13.085], [-0.225, 7.777, 13.19], [0.371, 3.171, 13.172], [-2.223, 5.017, 13.195], [-5.13, 9.194, 14.663], [-7.1, 6.402, 14.696], [-4.504, 4.579, 14.712], [-2.541, 7.357, 14.723], [-1.893, 2.7, 14.813], [0.082, 5.486, 14.823], [-2.858, 9.656, 16.233], [-4.821, 6.877, 16.241], [2.373, 5.938, 16.344], [0.416, 3.174, 16.353], [-0.254, 7.802, 16.383], [-2.218, 5.03, 16.39], [-7.066, 6.38, 17.863], [-4.549, 4.603, 17.88], [-1.867, 2.704, 17.947], [-5.098, 9.155, 17.852], [-2.591, 7.378, 17.872], [0.093, 5.479, 17.95], [-4.827, 6.886, 19.591], [-2.261, 5.074, 19.514], [0.484, 3.129, 19.526], [-2.868, 9.645, 19.589], [-0.31, 7.832, 19.512], [2.433, 5.898, 19.534]]}, "structure_relaxed_in_r2scan": {"lattice_angstrom": [[3.921, 5.545, 0.0], [-7.841, 5.545, 0.0], [-0.235, 2.56, 37.653]], "species": ["Nb", "Nb", "Nb", "Nb", "Nb", "Nb", "Nb", "Nb", "Nb", "Nb", "Nb", "Nb", "Nb", "Nb", "Nb", "Nb", "Nb", "Nb", "Si", "Si", "Si", "Si", "Ge", "Ge", "Ge", "Nb", "Ge", "Nb", "Ge", "Si", "Si", "Ge", "Si", "Si", "Ge", "Ge", "Ge", "Si", "Si", "Si", "Si", "Ge", "Ge", "Ge", "Si", "Si", "Si", "Ge", "Ge", "Ge", "Si", "Si", "Si", "Ge", "Ge", "Ge", "Si", "Si", "Si", "Ge", "Ge", "Ge", "Si", "Si", "Si", "Ge", "Ge", "Ge", "Si", "Si", "Si", "Ge", "Ge", "Ge", "Si", "Si", "Si", "Ge", "Ge", "Ge", "Ge", "Ge", "Si", "Si", "Si", "Ge", "Si", "Ge", "Si", "Ge", "Ge", "Si", "Ge", "Si", "Ge", "Si", "Si", "Si", "Nb", "Nb", "Nb", "Nb", "Nb", "Nb", "Nb", "Nb", "Nb", "Nb", "Nb", "Nb", "Nb", "Nb", "Nb", "Nb", "Nb", "Nb", "Au", "Au", "Au", "Au", "Au", "Au", "Au", "Au", "Au", "Au", "Au", "Au"], "cartesian_positions_angstrom": [[2.29, 5.646, -16.663], [0.35, 2.88, -16.653], [-0.334, 7.517, -16.542], [-2.903, 9.307, -16.553], [-4.85, 6.579, -16.519], [-2.257, 4.747, -16.509], [-7.144, 6.096, -15.063], [-0.007, 5.214, -15.017], [-1.956, 2.44, -15.014], [-5.187, 8.876, -15.02], [-4.556, 4.278, -14.915], [-2.572, 7.054, -14.859], [2.249, 5.665, -13.625], [0.36, 2.896, -13.542], [-2.972, 9.319, -13.198], [-2.262, 4.672, -13.238], [-0.244, 7.577, -13.204], [-4.892, 6.687, -13.206], [-7.326, 6.147, -12.397], [-1.647, 2.223, -12.099], [-4.674, 4.402, -12.189], [-2.544, 6.974, -12.05], [2.46, 3.57, -12.02], [0.102, 5.106, -12.028], [-3.131, 3.466, -10.629], [1.062, 2.018, -10.417], [-2.81, 10.434, -10.373], [-3.918, 8.118, -10.036], [-1.178, 7.39, -9.978], [-4.475, 5.65, -9.816], [0.383, 5.586, -9.702], [-1.49, 1.369, -9.587], [-5.895, 8.126, -7.992], [-2.005, 8.24, -7.792], [-4.079, 4.259, -7.792], [-3.981, 9.658, -7.857], [0.066, 4.149, -7.826], [-2.015, 2.919, -7.818], [-3.953, 5.558, -5.82], [-7.854, 5.56, -5.91], [0.045, 5.548, -5.869], [-1.957, 6.869, -5.855], [-5.884, 6.936, -5.901], [1.962, 6.991, -5.902], [-1.96, 8.317, -3.921], [-5.881, 8.317, -3.921], [-1.96, 2.772, -3.921], [-3.921, 4.158, -3.921], [-3.921, 9.703, -3.921], [0.0, 4.158, -3.921], [-3.921, 5.545, -1.96], [0.0, 0.0, -1.96], [0.0, 5.545, -1.96], [-1.96, 6.931, -1.96], [-5.881, 6.931, -1.96], [1.96, 6.931, -1.96], [-1.96, 8.317, 0.0], [-5.881, 8.317, 0.0], [-1.96, 2.772, 0.0], [-3.921, 4.158, 0.0], [-3.921, 9.703, 0.0], [0.0, 4.158, 0.0], [-3.921, 5.545, 1.96], [-7.841, 5.545, 1.96], [0.0, 5.545, 1.96], [-1.96, 6.931, 1.96], [-5.881, 6.931, 1.96], [1.96, 6.931, 1.96], [-1.96, 8.317, 3.921], [1.96, 2.772, 3.921], [-1.96, 2.772, 3.921], [-3.921, 4.158, 3.921], [-3.921, 9.703, 3.921], [0.0, 4.158, 3.921], [-3.958, 5.542, 5.861], [-7.866, 5.565, 5.92], [-0.009, 5.572, 5.862], [-2.005, 6.928, 5.863], [-5.899, 6.952, 5.931], [1.951, 6.948, 5.858], [-3.998, 4.101, 7.752], [-0.006, 4.204, 7.814], [-2.073, 8.343, 7.786], [-1.954, 2.832, 7.76], [-5.914, 8.362, 7.931], [-3.967, 9.786, 7.959], [-0.042, 5.769, 9.599], [-2.12, 6.859, 9.616], [-4.043, 5.46, 9.687], [-1.996, 1.558, 9.756], [-5.631, 7.258, 10.105], [-4.382, 10.769, 10.238], [-4.301, 4.364, 11.792], [-5.16, 9.129, 11.756], [0.013, 5.41, 11.921], [-7.072, 6.406, 11.856], [-2.338, 7.256, 11.945], [-1.942, 2.709, 11.919], [-2.77, 9.589, 12.985], [-4.714, 6.813, 12.985], [2.385, 5.915, 13.133], [-0.192, 7.72, 13.342], [0.399, 3.117, 13.129], [-2.177, 4.97, 13.331], [-5.092, 9.136, 14.611], [-7.052, 6.351, 14.631], [-4.462, 4.53, 14.748], [-2.502, 7.299, 14.76], [-1.829, 2.63, 14.807], [0.13, 5.407, 14.823], [-2.842, 9.615, 16.212], [-4.795, 6.834, 16.205], [2.42, 5.882, 16.298], [0.463, 3.113, 16.279], [-0.211, 7.741, 16.385], [-2.181, 4.975, 16.378], [-7.042, 6.351, 17.829], [-4.511, 4.56, 17.855], [-1.816, 2.657, 17.892], [-5.092, 9.114, 17.822], [-2.555, 7.316, 17.845], [0.126, 5.409, 17.9], [-4.784, 6.852, 19.574], [-2.218, 5.014, 19.526], [0.492, 3.093, 19.53], [-2.836, 9.587, 19.555], [-0.261, 7.776, 19.497], [2.438, 5.867, 19.513]]}}], "notes_on_the_results": {"notes": ["the chemical potentials given are in the middle of the range that the two crystals allow; the search could add or remove atoms at those, as if from a reservoir, and the interface energy includes what that gained; had the two crystals been their only source, with pure elements left over, the same cells would give about 0.9 J/m², or less if those elements reacted in turn", "in its cell the two crystals have mixed, so the interface isn't abrupt: the barrier there is that of the mixed layer found, and not of the contact's own crystal and face, and the interface energy includes the heat of that reaction, as far as this thin cell and short search let it go"]}, "run_times": ["structure search with the learned potential PET-MAD (128 atoms): 954 s on 16 vCPUs (AMD EPYC).", "r²SCAN relaxation in our DFT code (128 atoms): 121 s on 16 vCPUs (AMD EPYC).", "r²SCAN single point in our DFT code (128 atoms): 804 s on 16 vCPUs (Intel Xeon)."]}